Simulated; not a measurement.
{"material": "amorphous SiO₂/largely crystalline HfO₂ with an oxide layer of 75% Ac and 25% Sr", "family": "dipole layers between amorphous silica and largely crystalline hafnia", "design": {"dopant": "Ac", "codopant": "Sr", "share": 25}, "added_cations_1e14_per_cm2": {"Ac": 5.44, "Sr": 1.81}, "method": "Learned potentials made this structure. NEP89 quenched the two films, and PET-MAD relaxed them, and then, with every mass set to 25 u, melted the middle of the stack at 5000 K, held it at 3200 K for 4.5 ps, cooled it to 1400 K in 9 ps and then to 100 K, and relaxed it. r²SCAN at 500 eV (PAW, Γ point, dipole correction) then relaxed it for up to 12 steps, towards 0.12 eV/Å. Atoms tagged 0 stayed where the potentials put them, and those tagged 2 moved as one body. The undoped stacks' and crystalline oxides' values were calculated beforehand in the DFT code, with the same PAW files. A threshold shift is the vacuum step of a blank, which is the same stack with a layer of HfO₂, less this stack's.", "check_against_measurements": "This method missed its check: for six elements, differences between mean shifts were 0.32 V off, where 0.25 was allowed and predicting no change gives 0.44. That supports a large change's direction, and not its size. The other quantities are unchecked. No measured shift was compared for Ac. Measured with Sr alone, in other stacks: the most negative of five caps of unknown dose (Kirsch et al., Applied Physics Letters, 2008), whose shifts were 0.25 to 0.6 V in size (Sivasubramani et al., VLSI Symposium 2007).", "limits": "There is no silicon channel, gate metal or fixed charge, and the layer was put at the interface by hand. The potentials have no explicit long-range electrostatics. PET-MAD's energies favour large dipoles more than r²SCAN's do, so it probably exaggerates differences between layers. The slab's free faces can set its gap. The melt's height is fixed by an assumed volume for each oxide, which the added thickness mostly repeats.", "note": "This is one small glass. Its step scatters from glass to glass by 0.6 to 1.2 V, depending on the layer, so only the mean of many is a prediction. A state's shares are as the DFT code divides it among the atoms, and another division would give other shares.", "zero_of_the_shifts": "The blank only adds HfO₂ to HfO₂, which should shift nothing, yet its vacuum step lies 0.26 ± 0.05 V from that of the stack with no layer, for an unknown cause. So the zero of these shifts is unsure by about that much, and those from the blank were mostly more negative than the measured ones.", "threshold_shift_of_all_cells_V": {"mean": -0.721, "standard_error": 0.079, "cells": 128, "mean_from_the_stack_with_no_layer": -0.456}, "r2SCAN": {"vacuum_step_hafnia_less_silica_eV": -0.209, "slab_gap_eV": 4.048, "highest_filled_state_shares": {"Si": 0.0, "O": 0.95, "Hf": 0.05, "Ac": 0.0, "Sr": 0.0}, "lowest_empty_state_shares": {"Si": 0.17, "O": 0.68, "Hf": 0.06, "Ac": 0.06, "Sr": 0.04}, "threshold_shift_V": -1.657, "largest_force_left_eV_per_angstrom": 0.163, "dopants": {"Ac": {"effective_coordination_number": 5.88, "oxygen_bond_angstrom": 2.569, "share_of_its_oxygens_on_Si": 0.48, "share_of_its_oxygens_on_Hf": 0.44}, "Sr": {"effective_coordination_number": 5.32, "oxygen_bond_angstrom": 2.604, "share_of_its_oxygens_on_Si": 0.73, "share_of_its_oxygens_on_Hf": 0.27}}, "Si_O_Si_bridges": 42, "oxygens_on_one_Si": 12, "O_O_bonds": 0}, "structure_from_the_learned_potentials": {"cell_angstrom": [10.5, 10.5, 30.0], "elements": "Si O O O O Si O Si O O O O O O O O Si O O O O Si Si O Si Si Si Si O O O O O O O O O Si O O O Si Si O O O Si O Si Si Si Si O O Si O O O O O O O Si Si O O Si Si O Si O O O O O O O Hf O O O O O O Hf Hf Hf Hf Hf Hf Hf O O Hf Hf Hf Hf Hf Hf Hf Hf Hf Hf O O O O O Hf O O O Hf O O Hf O O O O O O O O O O O O O Hf O O Hf O O O O O Hf O O O O O O Ac O Ac Ac Ac O Sr Ac O Ac O O O O O O O Sr", "tags": "0000011001100101111111111000100010000001101111100111010010010100111111102211121211121211122221211111122122122111212211122212221222112222111221121111111111111111111", "positions_angstrom": [[9.438, 1.567, 7.459], [3.667, 6.087, 7.618], [10.252, 8.343, 5.838], [7.912, 2.169, 7.612], [0.241, 3.894, 8.74], [9.78, 7.637, 12.557], [8.138, 2.274, 15.079], [0.986, 3.529, 7.366], [6.335, 0.138, 7.373], [4.767, 6.137, 14.27], [2.226, 10.045, 13.558], [3.45, 8.221, 9.142], [4.907, 9.695, 5.481], [0.57, 1.768, 11.269], [9.073, 8.654, 8.338], [8.855, 8.915, 12.964], [0.462, 3.269, 11.909], [2.398, 7.521, 14.81], [10.034, 4.387, 11.085], [3.492, 6.698, 17.033], [0.871, 7.741, 12.925], [2.827, 4.715, 10.891], [4.447, 6.664, 12.805], [10.411, 3.3, 13.407], [0.061, 5.155, 9.705], [6.342, 1.71, 7.728], [2.511, 9.424, 8.551], [1.383, 8.343, 6.042], [9.125, 6.396, 13.365], [2.467, 2.821, 7.489], [5.47, 8.047, 7.422], [5.261, 2.635, 6.912], [6.614, 4.598, 10.665], [9.355, 0.16, 6.678], [1.267, 4.969, 6.692], [10.402, 2.577, 6.603], [9.43, 6.233, 9.078], [3.481, 10.419, 5.893], [10.253, 1.352, 8.853], [1.631, 10.23, 9.72], [5.166, 6.384, 9.606], [2.72, 5.62, 6.372], [3.435, 7.974, 16.02], [7.443, 7.322, 10.114], [5.961, 2.197, 9.289], [3.703, 8.137, 12.713], [8.148, 0.722, 14.611], [7.583, 8.795, 6.093], [6.082, 9.27, 6.558], [5.538, 3.257, 10.465], [2.232, 8.467, 13.465], [8.942, 7.644, 9.601], [2.229, 6.995, 5.608], [9.86, 7.728, 10.932], [9.071, 9.065, 6.749], [2.196, 9.582, 5.323], [9.532, 10.295, 10.803], [1.453, 8.596, 7.648], [3.56, 4.339, 5.705], [5.957, 6.74, 12.124], [3.37, 10.364, 7.533], [1.661, 5.529, 10.035], [4.518, 7.212, 8.43], [3.714, 2.834, 6.392], [4.027, 3.871, 10.16], [9.436, 3.621, 20.99], [8.415, 10.19, 11.999], [6.374, 6.233, 10.621], [6.895, 10.08, 11.596], [0.289, 0.612, 10.16], [2.024, 3.702, 11.867], [3.457, 1.497, 5.462], [0.43, 10.002, 22.651], [3.935, 2.228, 22.859], [5.432, 3.577, 20.987], [6.056, 0.736, 20.292], [0.043, 9.422, 18.638], [7.433, 0.756, 24.239], [7.568, 3.26, 18.881], [7.429, 10.002, 22.652], [5.783, 2.548, 17.212], [0.533, 3.722, 18.831], [2.186, 9.294, 20.738], [5.681, 7.163, 24.67], [5.702, 2.511, 19.382], [3.933, 0.755, 24.238], [7.517, 9.641, 20.437], [8.655, 6.545, 18.119], [2.225, 2.506, 18.892], [2.181, 8.594, 23.135], [9.182, 3.347, 23.155], [9.18, 4.721, 24.624], [2.183, 1.906, 24.675], [7.687, 3.348, 16.708], [5.682, 8.593, 23.135], [5.747, 7.633, 18.83], [9.424, 2.429, 19.376], [9.05, 10.024, 17.427], [0.244, 10.14, 20.566], [3.818, 4.872, 20.608], [4.187, 10.143, 20.52], [7.431, 6.013, 24.249], [3.931, 6.013, 24.249], [2.435, 1.743, 17.102], [9.181, 7.162, 24.67], [5.68, 9.967, 24.602], [9.235, 10.364, 15.44], [2.179, 4.721, 24.624], [5.683, 3.345, 23.156], [4.285, 9.08, 18.806], [8.974, 4.922, 16.908], [8.898, 0.682, 20.231], [0.431, 6.012, 24.248], [6.779, 4.554, 15.305], [3.93, 4.753, 22.67], [0.432, 0.756, 24.238], [7.59, 7.58, 19.569], [5.683, 8.767, 20.95], [6.66, 0.076, 14.674], [0.43, 4.754, 22.668], [5.681, 4.721, 24.623], [7.432, 4.755, 22.669], [2.172, 6.106, 20.485], [0.432, 2.231, 22.859], [9.184, 9.966, 24.603], [2.18, 7.162, 24.668], [9.102, 1.61, 17.501], [3.932, 7.476, 22.853], [0.431, 7.476, 22.851], [9.182, 8.592, 23.135], [4.809, 6.306, 19.76], [3.82, 1.289, 19.417], [2.184, 3.345, 23.155], [9.183, 1.905, 24.677], [7.431, 7.476, 22.852], [7.434, 2.231, 22.86], [2.174, 3.547, 20.946], [7.267, 9.779, 18.274], [0.511, 4.898, 20.539], [5.684, 1.905, 24.677], [2.183, 9.968, 24.603], [0.817, 1.37, 19.791], [9.275, 8.818, 21.072], [3.927, 10.001, 22.65], [9.029, 7.924, 16.799], [1.901, 7.752, 18.729], [2.657, 9.213, 16.711], [4.97, 0.346, 12.834], [4.267, 4.435, 16.117], [1.606, 1.69, 14.885], [3.529, 5.731, 11.903], [7.816, 3.659, 13.055], [4.655, 0.326, 16.738], [8.607, 0.963, 13.027], [7.005, 7.119, 15.038], [2.198, 3.958, 15.251], [4.92, 8.522, 15.624], [3.987, 1.44, 14.706], [10.276, 6.337, 19.278], [6.596, 6.578, 17.336], [3.88, 3.825, 18.795], [5.652, 2.532, 11.9], [0.451, 5.462, 14.887]]}, "structure_after_r2SCAN": {"cell_angstrom": [10.5, 10.5, 30.0], "elements": "Si O O O O Si O Si O O O O O O O O Si O O O O Si Si O Si Si Si Si O O O O O O O O O Si O O O Si Si O O O Si O Si Si Si Si O O Si O O O O O O O Si Si O O Si Si O Si O O O O O O O Hf O O O O O O Hf Hf Hf Hf Hf Hf Hf O O Hf Hf Hf Hf Hf Hf Hf Hf Hf Hf O O O O O Hf O O O Hf O O Hf O O O O O O O O O O O O O Hf O O Hf O O O O O Hf O O O O O O Ac O Ac Ac Ac O Sr Ac O Ac O O O O O O O Sr", "tags": "0000011001100101111111111000100010000001101111100111010010010100111111102211121211121211122221211111122122122111212211122212221222112222111221121111111111111111111", "positions_angstrom": [[9.438, 1.567, 7.459], [3.667, 6.087, 7.618], [10.252, 8.343, 5.838], [7.912, 2.169, 7.612], [0.241, 3.894, 8.74], [10.016, 7.902, 12.538], [8.358, 2.743, 15.091], [0.986, 3.529, 7.366], [6.335, 0.138, 7.373], [4.901, 6.526, 14.216], [2.61, 10.522, 13.256], [3.45, 8.221, 9.142], [4.907, 9.695, 5.481], [0.756, 1.887, 11.162], [9.073, 8.654, 8.338], [9.062, 9.125, 13.068], [0.615, 3.318, 11.928], [2.543, 8.216, 14.721], [10.125, 4.424, 11.119], [3.858, 7.371, 16.784], [1.1, 8.24, 12.706], [2.922, 4.825, 10.901], [4.538, 6.88, 12.713], [10.603, 3.298, 13.423], [0.101, 5.165, 9.714], [6.342, 1.71, 7.728], [2.511, 9.424, 8.551], [1.383, 8.343, 6.042], [9.513, 6.64, 13.401], [2.467, 2.821, 7.489], [5.47, 8.047, 7.422], [5.261, 2.635, 6.912], [6.761, 4.671, 10.504], [9.355, 0.16, 6.678], [1.267, 4.969, 6.692], [10.402, 2.577, 6.603], [9.43, 6.233, 9.078], [3.481, 10.419, 5.893], [10.253, 1.352, 8.853], [1.671, 10.261, 9.697], [5.188, 6.398, 9.58], [2.72, 5.62, 6.372], [3.756, 8.648, 15.777], [7.451, 7.406, 10.026], [5.972, 2.225, 9.275], [3.853, 8.366, 12.492], [8.561, 1.181, 14.68], [7.583, 8.795, 6.093], [6.082, 9.27, 6.558], [5.654, 3.349, 10.444], [2.468, 8.94, 13.247], [8.972, 7.661, 9.601], [2.229, 6.995, 5.608], [9.87, 7.834, 10.918], [9.071, 9.065, 6.749], [2.196, 9.582, 5.323], [9.645, 10.417, 10.89], [1.453, 8.596, 7.648], [3.56, 4.339, 5.705], [6.052, 6.773, 12.035], [3.37, 10.364, 7.533], [1.71, 5.553, 10.002], [4.518, 7.212, 8.43], [3.714, 2.834, 6.392], [4.137, 3.989, 10.175], [10.22, 4.501, 20.966], [8.55, 10.382, 12.106], [6.441, 6.277, 10.539], [7.046, 10.13, 11.72], [0.369, 0.687, 10.168], [2.159, 3.804, 11.884], [3.457, 1.497, 5.462], [1.256, 10.954, 22.649], [4.76, 3.18, 22.857], [6.239, 4.521, 20.977], [6.83, 1.608, 20.332], [0.911, 10.375, 18.633], [8.259, 1.708, 24.238], [8.28, 4.009, 18.843], [8.254, 10.954, 22.651], [6.41, 3.21, 17.285], [1.323, 4.592, 18.806], [3.001, 10.179, 20.772], [6.506, 8.115, 24.669], [6.406, 3.347, 19.41], [4.758, 1.706, 24.236], [8.335, 10.58, 20.475], [9.395, 7.325, 18.099], [2.998, 3.37, 18.964], [3.007, 9.545, 23.134], [10.008, 4.298, 23.153], [10.005, 5.672, 24.622], [3.008, 2.858, 24.673], [8.24, 3.998, 16.686], [6.507, 9.545, 23.133], [6.601, 8.539, 18.874], [10.189, 3.309, 19.32], [9.859, 10.747, 17.408], [1.056, 11.032, 20.553], [4.61, 5.789, 20.584], [4.974, 10.988, 20.518], [8.256, 6.964, 24.248], [4.756, 6.965, 24.247], [3.234, 2.674, 17.151], [10.006, 8.114, 24.668], [6.506, 10.919, 24.6], [9.898, 11.104, 15.399], [3.005, 5.672, 24.622], [6.508, 4.296, 23.154], [5.082, 9.966, 18.76], [9.511, 5.648, 16.904], [9.693, 1.598, 20.262], [1.256, 6.964, 24.246], [7.215, 5.182, 15.362], [4.755, 5.704, 22.668], [1.258, 1.708, 24.236], [8.387, 8.234, 19.627], [6.506, 9.639, 20.944], [7.217, 0.341, 14.994], [1.256, 5.706, 22.667], [6.507, 5.673, 24.622], [8.257, 5.706, 22.667], [2.928, 6.98, 20.566], [1.257, 3.183, 22.858], [10.01, 10.917, 24.601], [3.006, 8.114, 24.667], [9.908, 2.405, 17.451], [4.757, 8.428, 22.852], [1.256, 8.428, 22.85], [10.007, 9.543, 23.134], [5.389, 7.246, 19.544], [4.549, 2.143, 19.529], [3.009, 4.297, 23.153], [10.008, 2.857, 24.675], [8.257, 8.427, 22.85], [8.259, 3.182, 22.859], [2.986, 4.448, 20.959], [8.128, 10.53, 18.376], [1.285, 5.773, 20.522], [6.51, 2.857, 24.676], [3.008, 10.919, 24.602], [1.571, 2.287, 19.859], [10.076, 9.719, 21.066], [4.752, 10.953, 22.648], [10.02, 8.71, 16.919], [2.738, 8.557, 18.73], [3.203, 9.943, 16.595], [5.158, 0.57, 12.956], [4.576, 4.866, 16.068], [1.972, 2.22, 15.02], [3.567, 5.905, 11.895], [8.132, 4.073, 13.051], [5.272, 0.996, 16.69], [8.719, 1.236, 13.024], [7.225, 7.661, 14.862], [2.428, 4.522, 15.181], [5.132, 9.156, 15.065], [4.405, 2.006, 14.706], [11.056, 7.148, 19.223], [7.335, 7.681, 17.234], [4.632, 4.681, 18.816], [5.852, 2.714, 11.89], [0.83, 6.182, 15.142]]}, "run_times": ["melt and quench of 2 cells with the learned potential PET-MAD, 64 runs (163 atoms): 2,123 to 6,211 s each on 4 vCPUs (AMD EPYC, Intel Xeon).", "r²SCAN relaxation, 128 runs (163 atoms): 343 to 2,501 s each on 16 vCPUs (AMD EPYC, Intel Xeon).", "HSE06 single point, 4 runs (163 atoms): 776 to 2,224 s each on 16 vCPUs (AMD EPYC, Intel Xeon)."]}